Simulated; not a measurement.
{"material": "amorphous SiO₂/largely crystalline HfO₂ with an oxide layer of 75% B and 25% Tm", "family": "dipole layers between amorphous silica and largely crystalline hafnia", "design": {"dopant": "Tm", "codopant": "B", "share": 75}, "added_cations_1e14_per_cm2": {"B": 5.44, "Tm": 1.81}, "method": "Learned potentials made this structure. NEP89 quenched the two films, and PET-MAD relaxed them, and then, with every mass set to 25 u, melted the middle of the stack at 5000 K, held it at 3200 K for 4.5 ps, cooled it to 1400 K in 9 ps and then to 100 K, and relaxed it. r²SCAN in our DFT code at 500 eV (PAW, Γ point, dipole correction) then relaxed it for up to 12 steps, towards 0.12 eV/Å. Atoms tagged 0 stayed where the potentials put them, and those tagged 2 moved as one body. The undoped stacks' and crystalline oxides' values were calculated beforehand in our DFT code, with the same PAW files. A threshold shift is the vacuum step of a blank, which is the same stack with a layer of HfO₂, less this stack's. The learned potential is poor for open 4f shells, so it melted Lu in place of Tm, and only the DFT relaxation tells the two apart. There Tm is trivalent, with its 4f electrons held in the core, so their levels are left out of the gap.", "check_against_measurements": "This method missed its check: for six elements, differences between mean shifts were 0.32 V off, where 0.25 was allowed and predicting no change gives 0.44. That supports a large change's direction, and not its size. The other quantities are unchecked. No measured shift was compared for B. No measured shift was compared for Tm.", "limits": "There is no silicon channel, gate metal or fixed charge, and the layer was put at the interface by hand. The potentials have no explicit long-range electrostatics. PET-MAD's energies favour large dipoles more than r²SCAN's do, so it probably exaggerates differences between layers. The slab's free faces can set its gap. The melt's height is fixed by an assumed volume for each oxide, which the added thickness mostly repeats.", "note": "This is one small glass. Its step scatters from glass to glass by 0.6 to 1.2 V, depending on the layer, so only the mean of many is a prediction. A state's shares are as our DFT code divides it among the atoms, and another division would give other shares.", "caution": "Some of these results are doubtful; see the notes after them.", "zero_of_the_shifts": "The blank only adds HfO₂ to HfO₂, which should shift nothing, yet its vacuum step lies 0.26 ± 0.05 V from that of the stack with no layer, for an unknown cause. So the zero of these shifts is unsure by about that much, and those from the blank were mostly more negative than the measured ones. This layer's mean shift is negative from the blank and positive from the stack with no layer, so the calculation doesn't show which way it moves a threshold.", "threshold_shift_of_all_cells_V": {"mean": -0.228, "standard_error": 0.086, "cells": 127, "mean_from_the_stack_with_no_layer": 0.036}, "r2SCAN": {"vacuum_step_hafnia_less_silica_eV": -0.121, "slab_gap_eV": 3.875, "highest_filled_state_shares": {"O": 0.96, "Si": 0.0, "Hf": 0.04, "B": 0.0, "Tm": 0.0}, "lowest_empty_state_shares": {"O": 0.42, "Si": 0.02, "Hf": 0.53, "B": 0.03, "Tm": 0.01}, "threshold_shift_V": -0.426, "largest_force_left_eV_per_angstrom": 0.079, "dopants": {"B": {"effective_coordination_number": 3.05, "oxygen_bond_angstrom": 1.393, "share_of_its_oxygens_on_Si": 0.11, "share_of_its_oxygens_on_Hf": 0.78}, "Tm": {"effective_coordination_number": 4.58, "oxygen_bond_angstrom": 2.154, "share_of_its_oxygens_on_Si": 0.0, "share_of_its_oxygens_on_Hf": 0.62}}, "Si_O_Si_bridges": 46, "oxygens_on_one_Si": 4, "O_O_bonds": 0}, "structure_from_the_learned_potentials": {"cell_angstrom": [10.5, 10.5, 29.0], "elements": "O O Si Si O O O O O Si O O O Si Si Si O O Si O Si O O Si O Si O Si O O O O O O O Si Si O Si O Si Si Si O O O Si Si O Si O O O O Si O O Si O O O O O O Si O O O O O Si O Hf O O O O Hf Hf Hf O O O O O Hf O Hf O Hf O O O O Hf Hf O O Hf O O O Hf Hf Hf O O O O Hf O O Hf O O Hf Hf O O O O O O O O Hf O Hf O O O O Hf O O O Hf Hf O Hf O O Hf O B B O O Tm Tm O O B O O O B O B B O O O O", "tags": "01011100010100111110101100111011011000000010000101000001101110110101001122121222111121212111222212121112122211222112112212211112111212212221121211111111111111111111", "positions_angstrom": [[4.548, 9.423, 6.389], [9.846, 3.487, 9.456], [1.286, 8.733, 8.998], [0.64, 2.577, 9.867], [3.681, 1.942, 13.392], [3.326, 1.207, 10.779], [8.358, 1.677, 8.559], [8.595, 7.397, 7.852], [8.01, 4.345, 7.664], [4.267, 6.749, 10.353], [7.079, 8.586, 5.899], [0.384, 1.513, 11.06], [4.397, 6.359, 8.776], [4.321, 5.8, 7.279], [5.595, 8.972, 12.223], [3.41, 0.753, 12.356], [8.933, 8.634, 10.088], [7.628, 2.682, 14.095], [9.369, 5.886, 11.784], [0.946, 1.65, 8.541], [9.374, 7.314, 9.26], [2.76, 8.645, 8.31], [5.893, 1.301, 9.784], [4.638, 4.375, 11.853], [8.089, 6.135, 5.673], [7.242, 4.876, 6.32], [7.178, 9.266, 11.849], [4.403, 1.977, 9.866], [4.689, 10.288, 12.337], [6.336, 0.711, 5.417], [4.823, 8.159, 10.968], [2.675, 6.377, 10.658], [6.229, 2.314, 7.456], [5.699, 8.448, 13.748], [3.085, 4.667, 12.457], [0.662, 1.818, 6.93], [0.393, 9.435, 6.323], [3.767, 2.085, 8.391], [6.037, 2.273, 5.859], [2.039, 2.406, 6.354], [8.977, 3.139, 8.128], [6.831, 1.205, 8.457], [0.726, 10.498, 11.564], [0.237, 0.528, 6.024], [6.647, 10.227, 7.836], [4.456, 2.57, 5.718], [3.451, 2.866, 6.973], [8.72, 8.803, 11.685], [1.895, 8.942, 5.881], [1.913, 5.068, 11.298], [9.952, 2.892, 6.845], [6.951, 3.549, 5.347], [3.434, 4.455, 7.256], [9.718, 8.455, 5.73], [8.378, 7.651, 6.265], [4.592, 3.405, 10.585], [1.699, 3.754, 10.351], [3.227, 8.516, 6.736], [9.858, 9.86, 12.208], [0.47, 5.484, 11.954], [1.948, 0.048, 12.64], [3.613, 6.975, 6.409], [5.772, 3.97, 12.911], [5.18, 5.758, 11.247], [6.135, 9.835, 6.338], [8.998, 6.028, 10.2], [0.512, 7.299, 9.174], [6.921, 7.221, 15.946], [0.296, 9.447, 7.936], [5.799, 5.492, 6.713], [7.262, 4.177, 13.483], [1.287, 9.544, 10.374], [1.499, 10.496, 22.123], [5.334, 8.75, 21.644], [9.274, 3.146, 19.228], [0.131, 10.499, 23.596], [1.286, 6.664, 19.999], [9.336, 1.745, 23.223], [1.498, 6.996, 22.122], [9.336, 8.744, 23.226], [3.683, 8.484, 18.97], [1.269, 3.54, 19.996], [5.896, 2.877, 15.622], [9.108, 6.616, 19.491], [5.379, 6.998, 23.602], [7.908, 6.828, 17.807], [8.191, 10.495, 23.652], [5.566, 5.114, 19.495], [2.611, 1.746, 21.84], [10.45, 5.071, 19.546], [5.001, 6.115, 14.934], [9.536, 7.893, 17.286], [0.132, 6.998, 23.597], [8.191, 3.496, 23.65], [4.083, 8.744, 23.227], [6.748, 6.996, 22.128], [2.583, 7.348, 16.48], [0.084, 5.251, 21.639], [2.684, 10.262, 18.326], [7.859, 1.746, 21.84], [2.134, 10.146, 16.34], [1.628, 0.217, 20.012], [7.625, 3.627, 16.499], [1.498, 3.496, 22.122], [5.725, 9.072, 19.178], [8.19, 6.995, 23.653], [5.379, 10.497, 23.601], [7.86, 5.247, 21.839], [1.079, 8.777, 18.323], [7.685, 1.755, 19.506], [7.862, 8.745, 21.84], [5.38, 3.497, 23.602], [4.083, 5.245, 23.228], [3.098, 4.144, 15.732], [3.829, 5.417, 18.739], [4.084, 1.744, 23.229], [6.409, 9.38, 15.438], [6.269, 6.954, 19.634], [0.084, 8.75, 21.64], [5.333, 5.25, 21.645], [7.724, 8.688, 18.651], [0.131, 3.497, 23.595], [2.938, 3.496, 23.65], [6.785, 4.942, 17.792], [8.177, 10.133, 15.829], [0.392, 1.77, 19.461], [6.653, 3.463, 20.066], [6.748, 10.495, 22.129], [6.806, 0.054, 20.09], [10.375, 0.204, 16.049], [9.061, 7.362, 12.426], [2.939, 10.495, 23.651], [2.546, 6.898, 18.432], [0.084, 1.75, 21.638], [2.612, 8.746, 21.836], [4.561, 0.409, 19.061], [9.335, 5.245, 23.224], [6.747, 3.496, 22.128], [5.332, 1.751, 21.644], [3.473, 2.337, 15.368], [0.814, 5.534, 17.719], [2.938, 6.995, 23.65], [9.732, 8.742, 19.249], [2.611, 5.246, 21.838], [5.012, 1.278, 18.066], [9.059, 0.621, 16.148], [5.552, 9.334, 17.172], [1.246, 1.321, 17.739], [0.713, 8.486, 16.155], [2.902, 5.93, 14.972], [1.614, 1.801, 15.416], [8.4, 4.772, 12.5], [6.496, 2.003, 14.739], [7.201, 5.109, 14.857], [9.173, 5.15, 16.802], [6.292, 1.812, 18.041], [0.006, 5.632, 16.564], [8.674, 1.904, 16.567], [1.207, 0.831, 16.314], [6.268, 6.216, 15.232], [6.116, 0.741, 14.609], [0.477, 6.199, 15.43], [9.354, 0.348, 19.323], [4.024, 1.485, 17.158]]}, "structure_after_r2SCAN": {"cell_angstrom": [10.5, 10.5, 29.0], "elements": "O O Si Si O O O O O Si O O O Si Si Si O O Si O Si O O Si O Si O Si O O O O O O O Si Si O Si O Si Si Si O O O Si Si O Si O O O O Si O O Si O O O O O O Si O O O O O Si O Hf O O O O Hf Hf Hf O O O O O Hf O Hf O Hf O O O O Hf Hf O O Hf O O O Hf Hf Hf O O O O Hf O O Hf O O Hf Hf O O O O O O O O Hf O Hf O O O O Hf O O O Hf Hf O Hf O O Hf O B B O O Tm Tm O O B O O O B O B B O O O O", "tags": "01011100010100111110101100111011011000000010000101000001101110110101001122121222111121212111222212121112122211222112112212211112111212212221121211111111111111111111", "positions_angstrom": [[4.548, 9.423, 6.389], [9.845, 3.471, 9.458], [1.286, 8.733, 8.998], [0.62, 2.539, 9.876], [3.823, 1.836, 13.312], [3.381, 1.109, 10.754], [8.358, 1.677, 8.559], [8.595, 7.397, 7.852], [8.01, 4.345, 7.664], [4.29, 6.674, 10.357], [7.079, 8.586, 5.899], [0.338, 1.468, 11.052], [4.397, 6.359, 8.776], [4.321, 5.8, 7.279], [5.596, 8.815, 12.198], [3.439, 0.641, 12.324], [8.911, 8.577, 10.098], [7.709, 2.287, 13.812], [9.384, 5.767, 11.734], [0.946, 1.65, 8.541], [9.376, 7.28, 9.258], [2.76, 8.645, 8.31], [5.909, 1.302, 9.787], [4.684, 4.274, 11.817], [8.089, 6.135, 5.673], [7.242, 4.876, 6.32], [7.18, 9.176, 11.878], [4.406, 1.943, 9.853], [4.623, 10.072, 12.366], [6.336, 0.711, 5.417], [4.871, 8.088, 10.876], [2.703, 6.294, 10.671], [6.229, 2.314, 7.456], [5.676, 8.102, 13.632], [3.12, 4.552, 12.446], [0.662, 1.818, 6.93], [0.393, 9.435, 6.323], [3.767, 2.085, 8.391], [6.037, 2.273, 5.859], [2.039, 2.406, 6.354], [8.977, 3.139, 8.128], [6.831, 1.205, 8.457], [0.704, 10.461, 11.569], [0.237, 0.528, 6.024], [6.647, 10.227, 7.836], [4.456, 2.57, 5.718], [3.451, 2.866, 6.973], [8.714, 8.713, 11.697], [1.895, 8.942, 5.881], [1.94, 4.986, 11.291], [9.952, 2.892, 6.845], [6.951, 3.549, 5.347], [3.434, 4.455, 7.256], [9.718, 8.455, 5.73], [8.378, 7.651, 6.265], [4.527, 3.412, 10.485], [1.71, 3.676, 10.354], [3.227, 8.516, 6.736], [9.856, 9.774, 12.198], [0.497, 5.422, 11.915], [1.942, 0.025, 12.608], [3.613, 6.975, 6.409], [5.888, 3.711, 12.697], [5.194, 5.694, 11.273], [6.135, 9.835, 6.338], [9.015, 5.965, 10.153], [0.512, 7.299, 9.174], [7.004, 6.747, 15.797], [0.296, 9.447, 7.936], [5.799, 5.492, 6.713], [7.366, 3.822, 13.31], [1.283, 9.53, 10.37], [1.646, 9.881, 21.914], [5.481, 8.135, 21.435], [9.417, 2.544, 18.959], [0.277, 9.885, 23.387], [1.433, 6.061, 19.796], [9.483, 1.13, 23.015], [1.645, 6.381, 21.913], [9.483, 8.129, 23.017], [3.822, 7.889, 18.774], [1.407, 2.932, 19.785], [6.047, 2.412, 15.441], [9.249, 6.0, 19.294], [5.526, 6.384, 23.393], [8.038, 6.266, 17.648], [8.338, 9.88, 23.443], [5.702, 4.508, 19.296], [2.758, 1.131, 21.631], [10.606, 4.469, 19.348], [5.124, 5.65, 14.7], [9.665, 7.314, 17.113], [0.278, 6.384, 23.388], [8.337, 2.881, 23.442], [4.23, 8.129, 23.018], [6.894, 6.381, 21.919], [2.716, 6.851, 16.302], [0.23, 4.637, 21.43], [2.828, 9.667, 18.141], [8.006, 1.131, 21.631], [2.295, 9.581, 16.149], [1.778, -0.374, 19.812], [7.834, 3.121, 16.32], [1.645, 2.881, 21.914], [5.855, 8.478, 19.025], [8.337, 6.38, 23.444], [5.526, 9.883, 23.392], [8.006, 4.632, 21.63], [1.217, 8.196, 18.14], [7.823, 1.149, 19.32], [8.008, 8.13, 21.631], [5.526, 2.883, 23.393], [4.23, 4.63, 23.019], [3.24, 3.749, 15.775], [3.972, 4.848, 18.558], [4.23, 1.13, 23.02], [6.546, 8.905, 15.31], [6.407, 6.342, 19.443], [0.231, 8.135, 21.431], [5.48, 4.636, 21.436], [7.859, 8.091, 18.489], [0.277, 2.882, 23.386], [3.085, 2.882, 23.442], [6.94, 4.377, 17.603], [8.366, 9.571, 15.613], [0.534, 1.166, 19.252], [6.8, 2.857, 19.857], [6.895, 9.88, 21.92], [6.954, -0.552, 19.893], [10.563, -0.309, 15.772], [9.045, 7.238, 12.393], [3.086, 9.88, 23.442], [2.688, 6.315, 18.232], [0.23, 1.136, 21.429], [2.759, 8.131, 21.627], [4.692, -0.191, 18.912], [9.482, 4.631, 23.016], [6.894, 2.881, 21.919], [5.479, 1.136, 21.435], [3.69, 1.979, 15.339], [0.952, 4.98, 17.508], [3.084, 6.381, 23.441], [9.876, 8.152, 19.08], [2.758, 4.631, 21.629], [5.161, 0.677, 17.926], [9.24, 0.085, 15.882], [5.69, 8.85, 17.026], [1.375, 0.733, 17.539], [0.83, 7.956, 15.994], [3.004, 5.444, 14.793], [1.883, 1.288, 15.277], [8.479, 4.562, 12.375], [6.64, 1.561, 14.524], [7.317, 4.66, 14.726], [9.339, 4.575, 16.548], [6.45, 1.172, 17.859], [0.162, 5.079, 16.352], [8.829, 1.363, 16.26], [1.407, 0.285, 16.111], [6.374, 5.749, 15.069], [6.312, 0.282, 14.442], [0.627, 5.666, 15.223], [9.502, -0.268, 19.141], [4.165, 0.967, 17.045]]}, "notes_on_the_results": {"known_limit": "Where our DFT code holds a lanthanide's 4f shell in the core, it uses pslibrary's PAW files with an added f projector. That projector was set by agreement with VASP, so a repeat in VASP isn't wholly independent. "}, "run_times": ["melt and quench of 2 cells with the learned potential PET-MAD, 64 runs (164 atoms): 2,099 to 4,952 s each on 4 vCPUs (AMD EPYC, Intel Xeon).", "r²SCAN relaxation in our DFT code, 128 runs (164 atoms): 104 to 811 s each on 16 vCPUs (AMD EPYC, Intel Xeon).", "HSE06 single point in our DFT code, 4 runs (164 atoms): 453 to 1,046 s each on 16 vCPUs (AMD EPYC, Intel Xeon)."]}